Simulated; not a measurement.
{"subject": "A step of wet etching: the Si–Si bond of SiH₂(SiH₃)–SiH₃, attacked in water by HF with HCl, with 3 further water molecules", "context": "The cluster is a free molecule that stands for one site of silicon, with no lattice to hold it. The etchant is met in HF–HCl cleans. Clusters and etchants are crossed systematically, so this needn't be a workable etch, and one step's rate isn't a film's etch rate.", "cluster_smiles": "[SiH3][SiH2:1][SiH3:2]", "etchant_smiles": "[FH:3].Cl", "numbered_atoms": "1 is the centre, 2 leaves it, and 3 or an atom like it attacks. Protons on N, O, S and halogens are free to move, so the names are of the starting forms.", "total_charge": 0, "method": {"search": "A learned potential (OrbMol-v2), with a correction for the solvent that we fitted to DFT, searched at random for the complexes, intermediates and saddles, with protons passing directly or by way of the other molecules. It kept only paths on which the named etchant breaks the named bond, though a water may bind the centre too, and which leave the cluster's other bonds whole. So an attack by another of the molecules, on another bond or on a capping group may be faster. Most of that search ran on a quicker network that we taught to copy the potential, which then refined the lowest. All structures are closed shells, so no path by way of radicals, or of the solid's own electrons and holes, was searched.", "structures_and_vibrations": "B3LYP-D4 in PySCF, in a C-PCM continuum of water with SMD's radii (but at least 2 Å for metals), then converged the lowest candidates, followed each saddle downhill to both its ends by relaxations in short steps, and gave the vibrations, by differences of its forces. Its basis is def2-SVP on H to F, and def2-TZVP on heavier atoms without the main groups' f functions, with diffuse functions on N, chalcogens and halogens. Every structure, vibration and energy here is from DFT or beyond. ", "energies": "Final energies are single points by PySCF, in the def2-TZVPD basis with density fitting, in SMD's continuum of water at 25 °C, with SMD18's radii for Br and I and at least 2 Å for each metal. Elements past Kr have def2's scalar-relativistic core potentials, and there is no other relativity, no spin–orbit coupling and no counterpoise correction. The second continuum is C-PCM, with 1.2 times the van der Waals radii (1.32 Å for H, and at least 2.4 Å for metals) and no surface tensions. The values in a vacuum are on the same structures. There most ions with two or more negative charges don't bind their last electrons, which only the basis holds in. CCSD(T) is a composite estimate of its basis limit in a vacuum, with ωB97M-V's solvation energy added: Hartree–Fock in quadruple zeta, MP2's correlation extrapolated from triple and quadruple zeta (both by PySCF), and Psi4's DLPNO-CCSD(T) less its local MP2 in triple zeta, with its normal cut-offs, but for a tight one on pairs and looser ones on triples. The bases are jun-cc-pV(n+d)Z for H, B to F and Al to Cl, cc-pwCVnZ for the d block, and aug-cc-pwCVnZ less its highest diffuse shell for the heavier p block, with core potentials from Cu on. The d block's outer cores and the heavier p block's d shells are correlated, and other cores are frozen. On 14 small reactions of ours, the local approximation was 0.014 eV (0.6% of their mean size) from canonical CCSD(T) on average, and at most 0.04 eV (3%), and bound every complex a little too weakly.", "charges_and_bond_orders": "Charges, Wiberg's bond orders (both in intrinsic atomic orbitals) and frontier levels are ωB97M-V's in SMD. Atoms are numbered by their lines in that point's own structure, and angles are in degrees.", "free_energies": "A free energy adds to each method's energy the zero-point and thermal terms of a rigid rotor and harmonic oscillator, with Grimme's free-rotor entropy for soft modes, at 1 mol/L. Each state is the lowest arrangement that was found for it, with no symmetry number or entropy of conformers, so values are for one bond. Changes of conformer and of hydrogen bonds, the moves of protons away from an intermediate's centre or within the reactants' and products' complexes, and a metal's uptake of water are all taken to be fast.", "barriers_and_rates": "The barrier is the largest rise in free energy along the path, from the separate reactants, their complex, or any intermediate that is reached before that rise's top. B3LYP-D4, with estimated thermal terms, judges which minima off the path are so reached. But where such a minimum seemed deep enough to raise the barrier, and its way in lay within about 30 kJ/mol of that top, ωB97M-V at 25 °C settles it for all methods. Every method's barrier is along the path that is lowest by ωB97M-V, which needn't be its own lowest. Rates are Eyring's, with no tunnelling or recrossing. The continuum is that of pure water at 25 °C at every temperature, which is a rough stand-in for a hot or concentrated bath, and its own entropy is counted in the energy. Bringing molecules together costs a gas's entropy here, so a barrier from the separate reactants probably grows too fast with temperature, by roughly 15 kJ/mol in 100 K, and these rates give no reliable activation energy."}, "known_errors": "These calculations missed their check against measurements, in every method. On 31 measured rates of molecules in water, ωB97M-V's barriers are 13 kJ/mol (17%) off on average, which is over a hundredfold in rate. It orders 49 of 53 clearly different pairs of molecules' rates rightly, but its differences are about as far off as the measured ones are large. Against 19 etch rates of Si, Ge and their compounds, each taken as one site's barrier, it's 27 kJ/mol (30%) off, and orders only 16 of 21 clear pairs rightly, so it doesn't predict selectivities. Its 22 activation energies are 30 kJ/mol (51%) too low on average. No molecule tested an oxidation, fluoride's attack on Si, or any bond of Si or Ge but Si–O, and nothing tested HfO₂, ZrO₂, a low-k film or any III–V compound but AlN. For Si–Si and Si–H bonds, ωB97M-V's barriers are 4 kJ/mol (5%) off on average against five etch rates of silicon, in baths with no oxidant. In our own tests, three new searches in place of the one, with an earlier and less thorough way of following them up, moved 102 barriers by 4 kJ/mol (6%) on average, 13 of them by over 10, and by at most 26. Converging and vibrating the structures again in a triple-zeta basis on every atom moved 21 smaller cases' barriers by 1.2 kJ/mol (1.4%) on average, and by at most 4. The forces leave out the grid's response. Adding it, on a finer grid, moved 34 structures' free energies by 0.3 kJ/mol on average (0.4% of a typical barrier), and by at most 3.", "separate_reactants": {"about": "The zero of every level is the cluster alone at 1 mol/L, and the etchant together with its waters at 1 mol/L, each in the continuum. That leaves out the coming together of Cl⁻, H₃O⁺ and HF from a dilute bath, whose free energy is +45 kJ/mol by ωB97M-V at 1 mol/L, from three waters round each.", "cluster": {"centre": "Si2", "centre's_charge": 0.2, "centre's_neighbours": [{"atoms": "Si2–Si3", "group": "SiH₃, which leaves", "length_ang": 2.348, "bond_order": 1.01, "charge": 0.4}, {"atoms": "Si2–Si1", "group": "SiH₃", "length_ang": 2.347, "bond_order": 1.01, "charge": 0.4, "angle_from_the_leaving_atom": 111}, {"atoms": "Si2–H7", "group": "H", "length_ang": 1.489, "bond_order": 0.96, "charge": -0.11, "angle_from_the_leaving_atom": 110}, {"atoms": "Si2–H8", "group": "H", "length_ang": 1.489, "bond_order": 0.96, "charge": -0.11, "angle_from_the_leaving_atom": 110}], "highest_filled_eV": -9.796, "lowest_empty_eV": 1.121}, "etchant_with_its_waters": {"molecules": "Cl⁻ + HF + H₃O⁺ + 2 H₂O", "highest_filled_eV": -9.801, "imaginary_modes_counted_as_real_per_cm": ["38i"]}}, "mechanism": "direct: no adduct of the new group was found to lie on the path", "lowest_path_found": [{"point": "the reactants' complex", "molecules": "Si₃H₈ + HF + Cl⁻ + H₃O⁺ + 2 H₂O", "free_energy_at_25_C_kJ_per_mol": {"ωB97M-V": 29.8, "PBE0-D3(BJ)": 30.8, "r²SCAN-D4": 31.8, "LC-ωPBE-D3(BJ)": 29.0, "CCSD(T)": 33.4, "ωB97M-V in C-PCM": 36.7}, "energy_without_thermal_terms_by_ωB97M-V_kJ_per_mol": -22.5, "centre": "Si2", "centre's_charge": 0.2, "centre's_neighbours": [{"atoms": "Si2–Si3", "group": "SiH₃, which leaves", "length_ang": 2.351, "bond_order": 1.0, "charge": 0.4}, {"atoms": "Si2–Si1", "group": "SiH₃", "length_ang": 2.346, "bond_order": 1.01, "charge": 0.39, "angle_from_the_leaving_atom": 112}, {"atoms": "Si2–H12", "group": "H", "length_ang": 1.493, "bond_order": 0.95, "charge": -0.12, "angle_from_the_leaving_atom": 108}, {"atoms": "Si2–H13", "group": "H", "length_ang": 1.482, "bond_order": 0.96, "charge": -0.12, "angle_from_the_leaving_atom": 112}], "imaginary_modes_counted_as_real_per_cm": ["244i"]}, {"point": "saddle 1", "what": "Between the two ends of its descents, Si2–F4 forms, Si2–Si3 breaks, H19 moves from O6 to Si3, H21 moves from O8 to O7 and H23 moves from F4 to O8.", "unstable_mode_per_cm": "162i", "that_mode_mostly_changes": ["Si3–H19", "O6–H19"], "free_energy_at_25_C_kJ_per_mol": {"ωB97M-V": 132.5, "PBE0-D3(BJ)": 135.5, "r²SCAN-D4": 133.1, "LC-ωPBE-D3(BJ)": 145.0, "CCSD(T)": 143.9, "ωB97M-V in C-PCM": 145.7}, "energy_without_thermal_terms_by_ωB97M-V_kJ_per_mol": 77.9, "centre": "Si2", "centre's_charge": 0.77, "centre's_neighbours": [{"atoms": "Si2–Si3", "group": "SiH₃, which leaves", "length_ang": 3.019, "bond_order": 0.29, "charge": -0.06}, {"atoms": "Si2–Si1", "group": "SiH₃", "length_ang": 2.341, "bond_order": 0.98, "charge": 0.35, "angle_from_the_leaving_atom": 84}, {"atoms": "Si2–F4", "group": "F", "length_ang": 1.702, "bond_order": 0.48, "charge": -0.6, "hydrogen_bonds_accepted": 1, "angle_from_the_leaving_atom": 166}, {"atoms": "Si2–H12", "group": "H", "length_ang": 1.479, "bond_order": 0.9, "charge": -0.15, "angle_from_the_leaving_atom": 66}, {"atoms": "Si2–H13", "group": "H", "length_ang": 1.475, "bond_order": 0.92, "charge": -0.16, "angle_from_the_leaving_atom": 88}], "other_changing_bonds": [{"atoms": "Si3–H19", "length_ang": 2.087, "bond_order": 0.27}, {"atoms": "O6–H19", "length_ang": 1.086, "bond_order": 0.57}, {"atoms": "O7–H21", "length_ang": 1.082, "bond_order": 0.56}, {"atoms": "O8–H21", "length_ang": 1.388, "bond_order": 0.27}]}, {"point": "the products' complex", "molecules": "Si₂H₅F + SiH₄ + Cl⁻ + H₃O⁺ + 2 H₂O", "free_energy_at_25_C_kJ_per_mol": {"ωB97M-V": -62.4, "PBE0-D3(BJ)": -33.3, "r²SCAN-D4": -41.8, "LC-ωPBE-D3(BJ)": -46.0, "CCSD(T)": -54.7, "ωB97M-V in C-PCM": -52.3}, "energy_without_thermal_terms_by_ωB97M-V_kJ_per_mol": -115.7, "centre": "Si2", "centre's_charge": 0.86, "centre's_neighbours": [{"atoms": "Si2–Si3", "group": "SiH₄, which leaves", "length_ang": 4.129, "bond_order": 0, "charge": 0.57}, {"atoms": "Si2–Si1", "group": "SiH₃", "length_ang": 2.345, "bond_order": 0.98, "charge": 0.36}, {"atoms": "Si2–F4", "group": "F", "length_ang": 1.664, "bond_order": 0.55, "charge": -0.62, "hydrogen_bonds_accepted": 0}, {"atoms": "Si2–H12", "group": "H", "length_ang": 1.478, "bond_order": 0.93, "charge": -0.15}, {"atoms": "Si2–H13", "group": "H", "length_ang": 1.477, "bond_order": 0.92, "charge": -0.17}]}], "barrier": {"at_25_C_kJ_per_mol": {"ωB97M-V": 132.5, "PBE0-D3(BJ)": 135.5, "r²SCAN-D4": 133.1, "LC-ωPBE-D3(BJ)": 145.0, "CCSD(T)": 143.9, "ωB97M-V in C-PCM": 145.7}, "range_over_the_methods_kJ_per_mol": 13.2, "that_range_as_percent_of_ωB97M-V's_barrier": 10, "by_ωB97M-V_it_runs": "from the separate reactants to saddle 1", "its_parts_by_ωB97M-V_kJ_per_mol": {"energy_in_a_vacuum": 97.9, "the_continuum": -20.0, "zero_point_energy": 4.3, "thermal_enthalpy": 1.5, "minus_T_times_entropy": 48.8}, "the_same_rise_by_the_structures'_B3LYP-D4_kJ_per_mol": 151.4}, "rates": [{"celsius": 25, "barrier_by_ωB97M-V_kJ_per_mol": 132.5, "log10_of_the_rate_per_second_with_1_mol_per_L_of_etchant_with_its_parts_together": {"ωB97M-V": -10.4, "PBE0-D3(BJ)": -10.9, "r²SCAN-D4": -10.5, "LC-ωPBE-D3(BJ)": -12.6, "CCSD(T)": -12.4, "ωB97M-V in C-PCM": -12.7}}, {"celsius": 80, "barrier_by_ωB97M-V_kJ_per_mol": 141.7, "log10_of_the_rate_per_second_with_1_mol_per_L_of_etchant_with_its_parts_together": {"ωB97M-V": -8.1, "PBE0-D3(BJ)": -8.5, "r²SCAN-D4": -8.2, "LC-ωPBE-D3(BJ)": -9.9, "CCSD(T)": -9.8, "ωB97M-V in C-PCM": -10.1}}], "net_reaction": {"about": "That bond's reaction with the neutral reagent, between separate molecules in the continuum with no explicit water, each at 1 mol/L but for water, which is pure. Against eight measured equilibria, ωB97M-V's net reactions are 28 kJ/mol (109%) too favourable for the four in which HF replaces a borate's OH, and 6 (47%) off on average for the rest. Against the NBS tables (Wagman et al., J. Phys. Chem. Ref. Data 11, Suppl. 2, 1982), ωB97M-V in SMD hydrates a lone HF 14 kJ/mol (43%) too weakly, and a water 4 kJ/mol (16%) too strongly, which by itself makes the side with HF too high.", "smiles": "F + [SiH3][SiH2][SiH3] >> F[SiH2][SiH3] + [SiH4]", "free_energy_at_25_C_kJ_per_mol": {"ωB97M-V": -104.9, "PBE0-D3(BJ)": -81.4, "r²SCAN-D4": -97.3, "LC-ωPBE-D3(BJ)": -89.7, "CCSD(T)": -98.3, "ωB97M-V in C-PCM": -106.2}, "energy_without_thermal_terms_by_ωB97M-V_kJ_per_mol": -98.1}, "other_saddles_or_held_points": {"about": "These are the structures' own B3LYP-D4 energies, with no thermal terms, above the reactants' complex. None is on the paths above.", "list": [{"between": ["the reactants' complex", "a side reaction's product"], "is_a_saddle": true, "energy_kJ_per_mol": 75.2, "changing_bonds_ang": ["Si–F 2.16", "Si–H 1.56", "F–H 1.31", "O–H 1.08", "H–H 1.39"]}, {"between": ["the products' complex", "an adduct"], "is_a_saddle": true, "energy_kJ_per_mol": 121.7, "changing_bonds_ang": ["Si–Si 3.21", "Si–H 2.04", "O–H 1.23", "O–H 1.19", "O–H 1.10"]}]}, "starts_in_the_search": 9037, "doubts": ["Some of these results are doubtful; see the notes after them."], "series": ["Si–SiH₃, with H or SiH₃ on the centre, in which what changes is the number of SiH₃ groups on the centre", "Si(SiH₃)–SiH₃, with H or OH on the centre, in which what changes is the number of OH groups on the centre", "Si(SiH₃)–SiH₃, with H or F on the centre, in which what changes is the number of F groups on the centre", "MH₂ with two M′H₃ groups, one of which leaves, in which what changes is the elements M and M′", "SiH₂(SiH₃)–SiH₃ with each etchant"], "structures_ang": {"the separate cluster": ["Si 0.111 -1.782 0.814", "Si -0.860 0.305 0.353", "Si 0.521 1.559 -1.073", "H 0.327 -2.533 -0.451", "H 1.427 -1.596 1.481", "H -0.759 -2.597 1.703", "H -2.189 0.105 -0.289", "H -1.071 1.049 1.626", "H -0.070 2.893 -1.359", "H 0.709 0.839 -2.360", "H 1.854 1.757 -0.445"], "the reactants' complex": ["Si 2.011 -0.314 1.779", "Si 1.699 -0.524 -0.537", "Si 2.406 1.394 -1.698", "F -2.487 -1.716 -1.269", "Cl -0.719 2.227 -0.122", "O -1.985 0.414 -2.206", "O -1.838 -1.847 1.235", "O -1.818 0.439 2.024", "H 3.467 -0.293 2.085", "H 1.406 0.932 2.312", "H 1.408 -1.470 2.499", "H 2.531 -1.680 -0.984", "H 0.289 -0.864 -0.845", "H 3.732 1.118 -2.324", "H 2.581 2.556 -0.792", "H 1.466 1.759 -2.788", "H -2.061 -1.829 0.259", "H -2.273 -0.766 -1.680", "H -2.795 0.856 -2.511", "H -1.579 1.025 -1.525", "H -0.959 -2.254 1.319", "H -1.792 -0.747 1.622", "H -1.269 0.536 2.820", "H -1.421 1.049 1.327"], "saddle 1": ["Si -1.314 0.835 -0.808", "Si -0.971 -0.941 0.679", "Si -1.363 1.156 2.815", "F -1.091 -2.301 -0.338", "Cl 3.211 -0.171 0.012", "O 1.511 1.538 1.682", "O 1.950 -0.599 -2.623", "O 0.465 -2.571 -2.559", "H -0.167 1.778 -0.781", "H -1.452 0.330 -2.205", "H -2.556 1.572 -0.466", "H -2.062 -1.253 1.629", "H 0.387 -1.145 1.217", "H -2.803 1.311 2.409", "H -1.463 0.249 4.015", "H -1.097 2.494 3.472", "H 2.342 -0.426 -1.696", "H 1.459 2.407 1.237", "H 0.491 1.208 1.858", "H 2.044 0.907 1.065", "H 1.273 -1.442 -2.589", "H 1.455 0.196 -2.891", "H -0.144 -2.529 -1.789", "H -0.104 -2.605 -3.346"], "the products' complex": ["Si -0.183 2.073 -2.111", "Si -0.080 -0.269 -2.049", "Si 2.937 0.135 0.741", "F 1.355 -0.653 -2.796", "Cl -2.720 0.358 -0.713", "O -1.022 1.093 1.771", "O -0.643 -1.293 2.442", "O -2.191 -2.329 0.753", "H -1.333 2.540 -2.926", "H 1.062 2.601 -2.743", "H -0.273 2.653 -0.749", "H -1.074 -0.987 -2.873", "H 0.084 -0.865 -0.707", "H 2.313 -0.979 1.497", "H 3.471 -0.377 -0.544", "H 4.041 0.717 1.543", "H -0.728 -0.269 2.195", "H 1.916 1.179 0.474", "H -0.219 1.544 1.460", "H -2.418 -1.537 0.200", "H -1.248 -1.797 1.744", "H 0.281 -1.561 2.285", "H -1.749 -2.947 0.149", "H -1.579 0.970 0.959"]}, "notes_on_the_results": {"doubts": ["For the reactants' complex: a further imaginary mode of 244i cm⁻¹ remained, though it was pushed along that mode and relaxed again."]}, "run_times": ["search by a learned potential (OrbMol-v2) plus a model of solvation (24 atoms): 503 s on 32 vCPUs (Intel Xeon).", "convergence of saddles, with the descents to their ends, by B3LYP-D4 in C-PCM water, in PySCF, 5 runs (24 atoms): 316 to 1,015 s each on 8 vCPUs (AMD EPYC).", "relaxation of the lowest candidates by B3LYP-D4 in C-PCM water, in PySCF, 3 runs (24 atoms): 214 to 501 s each on 8 vCPUs (AMD EPYC, Intel Xeon).", "vibrations by B3LYP-D4 in C-PCM water, in PySCF, 3 runs (24 atoms): 442 to 753 s each on 16 vCPUs (AMD EPYC).", "search by a learned potential (OrbMol-v2) plus a model of solvation, 2 runs (11 to 13 atoms): 46 to 255 s each on 16 vCPUs (AMD EPYC, Intel Xeon).", "relaxation of the lowest candidates by B3LYP-D4 in C-PCM water, in PySCF, 5 runs (2 to 13 atoms): 12 to 258 s each on 4 vCPUs (AMD EPYC).", "vibrations by B3LYP-D4 in C-PCM water, in PySCF, 5 runs (2 to 13 atoms): 7 to 166 s each on 4 vCPUs (AMD EPYC).", "search by a learned potential (OrbMol-v2) plus a model of solvation, 3 runs (2 to 8 atoms): 11 to 25 s each on 4 vCPUs (AMD EPYC).", "def2-TZVPD single points in PySCF, in four functionals in SMD water, and in ωB97M-V also in C-PCM and a vacuum, 8 runs (2 to 24 atoms): 11 to 618 s each on 4 vCPUs (AMD EPYC)."]}